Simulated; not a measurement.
{"formula": "Fe3Ga", "space_group": "Fm-3m", "property": "surface energy and work function", "of": {"face": "(1 1 0)", "termination": "Fe3Ga, with Fe3Ga at 2.05 Å beneath it as cut"}, "method": {"name": "r²SCAN on a slab", "program": "dft", "known_error": "In our r²SCAN tests on four faces of Fe and Ni, work functions were 0.25 to 1.0 eV too low, and Fe's mean surface energy matched measurement; other magnets' are untested."}, "notes": ["The slab was started in the crystal's magnetic order, and no other was tried at the face.", "The surface stress is rough: in our test on one face of a metal, it went from 0.8 to 1.9 N/m with the mesh and the thickness.", "The moments are sizes, for each element's outermost atoms, however deep those lie. Each is within a sphere whose radius is about 0.4 of its atom's shortest bond, so a change in that bond at the face changes the value by that alone.", "The cut breaks 33.7 Fe–Fe (2.51 to 2.90 Å) and 33.7 Fe–Ga (2.51 to 2.90 Å) bonds per nm², for the two new faces together.", "The slab is bare and stoichiometric. A learned potential (PET-OMat) chose its cut and starting positions, from which r²SCAN relaxed it. A reconstruction may have been missed, and no other thickness was tried.", "The remaining notes are on the crystal's structure and ground state.", "A real form can lie above another if it is made at high pressure or temperature. DFT can also misrank two forms, as r²SCAN puts rutile above anatase, and hcp Co above bcc.", "r²SCAN puts the magnetic metals Cr, Fe and Co too low in energy beside many of their compounds, so one that has been made can seem unstable, most of all where that element is among its competing phases.", "r²SCAN can give a metal moments that are too large, or that the real one lacks, and can choose the wrong order."], "values": {"surface_energy_J_per_m2": 1.87, "work_function_eV": 4.73, "tensile_surface_stress_averaged_over_directions_N_per_m": 2.0, "outer_atoms_move_out_from_slab_middle_A": {"Fe": {"least": -0.17, "greatest": 0.01}, "Ga": 0.1}, "moment_within_spheres_of_topmost_atoms_μB": {"Fe": 2.91}, "their_moment_within_spheres_in_the_crystal_μB": {"Fe": 2.69}}, "structure": {"cell": {"a": 5.794}, "sites": [["Fe", "4a", 0, 0, 0], ["Fe", "8c", 0.25, 0.25, 0.25], ["Ga", "4b", 0.5, 0.5, 0.5]], "relaxed_in": "r²SCAN", "starting_structure": "a calculated one from the Materials Project", "slab": {"atoms": 20, "thickness_A": 10.2, "surface_cell": {"a": 4.1, "b": 5.79, "gamma": 90.0}}}, "ground_state": {"method": "r²SCAN", "program": "dft", "energy_above_hull_meV_per_atom": 65, "magnetic_order": "ferromagnetic"}, "notes_on_the_results": {"notes": ["The remaining notes are on the crystal's structure and ground state.", "The crystal lies 65 meV per atom above another structure of this formula, a measured one (COD 1525358) in space group Pm-3m."]}, "run_times": {"this_property": ["The learned potential PET-OMat, first guess at the structure, which DFT may not use (4 atoms): 7 s on 4 vCPUs (AMD EPYC).", "The learned potential PET-OMat, screening and relaxations of candidate slabs, 3 runs (at most 96 atoms): from 16 s (1 face) to 1.8 min (7 faces) on 16 vCPUs, summing to 2.5 min.", "r²SCAN relaxation in a fixed cell, 6 runs (spin-polarised, cell with vacuum): from 66 s (16 atoms, 81 k-points, 4 steps) to 26 min (32 atoms, 54 k-points, 8 steps) on 16 vCPUs, summing to 55 min.", "r²SCAN single point, 8 runs (spin-polarised): from 64 s (16 atoms, 196 k-points, cell with vacuum) to 12 min (32 atoms, 112 k-points, cell with vacuum) on 16 vCPUs, summing to 38 min.", "r²SCAN single point, 3 runs (4 atoms, spin-polarised): from 74 s (3,920 k-points) to 7.8 min (4,480 k-points) on 4 vCPUs (AMD EPYC), summing to 11 min.", "Together these used 26 vCPU-hours.", "These runs were for 6 cuts of its faces together."]}}